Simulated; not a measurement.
{"formula": "ScSI", "space_group": "Pmmn", "property": "relaxed structure and ground state", "method": {"name": "LAK", "program": "VASP 6.6.1", "in_general": "The crystal is relaxed with density functional theory in VASP, a plane-wave PAW code, using LAK, a meta-GGA functional, with spin. DFT starts from a learned potential's guess (PET-MAD or PET-OMat) where that lies near the starting structure, and from the starting structure too where the guess goes far. A few collinear magnetic orders are tried wherever a moment survives, and the relaxation keeps the starting symmetry unless such an order lowers it. All this is at 0 K, for perfectly ordered crystals, without zero-point energy, spin–orbit coupling, a Hubbard U or long-range dispersion forces. VASP gives the energies, forces and stresses, and our own optimiser moves the atoms and the cell, with the stress corrected for the finite cutoff.", "caveats": ["Spin–orbit coupling, which is left out, may narrow this gap. In our tests on 207 iodides, pooled over methods from PBE and r²SCAN to hybrids and G₀W₀, it took 0.2 eV off the gap in the median, and up to 0.5."]}, "structure": {"origin_choice": 2, "cell": {"a": 3.971, "b": 5.101, "c": 9.237}, "sites": [["Sc", "2a", 0.25, 0.25, 0.1124], ["S", "2b", 0.25, 0.75, 0.07], ["I", "2b", 0.25, 0.75, 0.6562]], "relaxed_in": "LAK", "starting_structure": "a calculated one, made by putting other elements into a structure from the Materials Project or the Crystallography Open Database and relaxing it with the learned potential PET-OMat", "before_relaxation": {"space_group": "Pmmn", "origin_choice": 2, "cell": {"a": 3.927, "b": 5.105, "c": 10.147}, "sites": [["Sc", "2a", 0.25, 0.25, 0.0992], ["S", "2b", 0.25, 0.75, 0.0671], ["I", "2b", 0.25, 0.75, 0.6909]]}}, "values": {"volume_Å3_per_atom": 31.18, "density_g_per_cm3": 3.62, "formation_energy_eV_per_atom": -1.822, "band_gap_eV": 2.29, "least_direct_gap_eV": 2.29, "magnetic_order": "none"}, "notes_on_the_results": {"notes": ["Relaxed ScSI: space group Pmmn, 6 atoms in the primitive cell, 31.18 Å³ per atom, 3.62 g/cm³", "Neighbours: Sc has 4 S (2 at 2.58 and 2 at 2.60 Å) and 2 I at 2.92 Å [ScS₄I₂ octahedron, angles 84 to 99°]. S has 4 Sc (2 at 2.58 and 2 at 2.60 Å). I has 2 Sc at 2.92 Å (86° apart). The shortest Sc–Sc distance is 3.84 Å.", "The strongest bonds, judged by their lengths, form layers, and the shortest contact between those is I–I at 4.33 Å.", "DFT ends in this structure both from the starting structure and from a learned potential's guess.", "Formation energy: −1.822 eV per atom, from hcp Sc (space group P6_3/mmc, ferromagnetic in LAK, unlike the real metal), orthorhombic S₈ (space group Fddd) and solid I₂ (space group Cmce).", "Magnetism: no moments survive from a start with parallel spins.", "Band gap (LAK): 2.29 eV, direct, at Γ. The conduction bands are as low at a point near k = (0.12, 0, 0.5), to within 0.01 eV. Spin–orbit coupling, which is left out, may narrow this gap. In our tests on 207 iodides, pooled over methods from PBE and r²SCAN to hybrids and G₀W₀, it took 0.2 eV off the gap in the median, and up to 0.5. Here k is in the reciprocal axes of the conventional cell."]}, "run_times": {"this_calculation": ["VASP, LAK single point, 2 runs (6 atoms, 24 k-points, spin-polarised, light settings): 85 to 88 s each on 4 vCPUs (AMD EPYC).", "The learned potential PET-OMat, finite-difference Hessian to precondition DFT's relaxation, 4 runs (6 atoms): 7 to 11 s each on 4 vCPUs (AMD EPYC), summing to 36 s.", "VASP, LAK relaxation, 3 runs (6 atoms): from 2.3 min (16 k-points, 3 steps) to 5.4 min (18 k-points, 7 steps) on 4 vCPUs (AMD EPYC), summing to 12 min.", "VASP, LAK relaxation (6 atoms, 120 k-points, 3 steps): 2.5 min on 16 vCPUs (AMD EPYC).", "VASP, LAK single point with band energies (6 atoms, 48 k-points, bands at 113 k-points): 5.3 min on 4 vCPUs (AMD EPYC).", "Together these used 2.0 vCPU-hours."]}}